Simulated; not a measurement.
{"formula": "Cd3BeS4", "space_group": "P-43m", "property": "point defect", "of": {"defect": "Cd vacancy"}, "method": {"name": "HSE06 supercell at one k-point, with the atoms held where r²SCAN left them after a search in PBEsol, and corrected for its size", "program": "VASP 6.6.1, with our DFT code for the band gap and the permittivities, and pydefect 0.10.1 for the correction", "known_error": "This sort of defect wasn't checked systematically, but donors' levels deeper than 0.1 eV were 0.3 eV from measured ones on average, and anion vacancies' 0.5 eV; it binds localised holes less deeply than our study in r²SCAN, by up to 2 eV in the widest gaps."}, "notes": ["VASP then ran HSE06 on six of the defect's structures and on the perfect cell, with the atoms held. Those are the states that were stable in r²SCAN or might become so, and the hybrid hasn't tested any other charge. The valence-band top is the perfect cell's highest level, moved by r²SCAN's step from its k-point to the true top, and the gap of 2.8 eV is HSE06's by our DFT code.", "At a charge of 0 or above, the vacancy's holes can bond the anions around it in many ways. So further starting structures brought those anions together, or moved one towards the empty site. The most promising new structures, if any, were also relaxed in r²SCAN, and count where it finds them clearly lower. A still lower one isn't ruled out.", "Only the nearest neighbours are listed, so longer bonds may be left out.", "The remaining notes are on the crystal's structure and ground state.", "The gap in r²SCAN is typically 20 to 30% too narrow, by our tests."], "caution": "Some of these results are doubtful; see the notes after them.", "values": {"host_band_gap_eV": 2.76, "stable_charges": null, "transition_levels": [{"charges": "+4/+2", "above_valence_band_eV": null, "below_conduction_band_eV": null}, {"charges": "+2/-1", "above_valence_band_eV": 1.08, "below_conduction_band_eV": 1.68}, {"charges": "-1/-2", "above_valence_band_eV": 1.1, "below_conduction_band_eV": 1.66}]}, "structure": {"cell": {"a": 5.616}, "sites": [["Cd", "3c", 0, 0.5, 0.5], ["Be", "1a", 0, 0, 0], ["S", "4e", 0.2216, 0.2216, 0.2216]], "relaxed_in": "r²SCAN", "starting_structure": "a calculated one from the Alexandria database"}, "ground_state": {"method": "r²SCAN", "program": "our DFT code", "energy_above_hull_meV_per_atom": 51, "magnetic_order": "none"}, "notes_on_the_results": {"notes": ["Charges from +4 to −2 were calculated, in a supercell of 48 atoms whose images lie 9.7 Å apart. There, at one mean-value k-point, away from Γ, VASP relaxed 39 defect structures with PBEsol, and then, with r²SCAN, the best at each charge that the defect held. A relaxation stops, often at its first step in the second functional, once it is predicted to gain under 4 meV more in the first or 8 meV in the second, and that gain is counted. One that runs out of steps may have up to 50 meV left. The size correction (after Kumagai and Oba) uses a static permittivity of 9.0.", "As the Fermi level rises through the gap, the defect's charge seems to go from +4 to +2, then −1, then −2. (+4/+2) isn't settled: at a charge of +3, no state was found that holds its electron, but with a calculated band mass of 0.21 free-electron masses that would be bound too tightly for a hydrogen-like model. Whatever that state's energy, the charges +4 and +2 cross 0.21 eV above the valence-band top and 2.55 eV below the conduction-band bottom. The charge of +2 may not be stable at all, since the state at a charge of +3 may lie lower. (+2/−1) lies 1.08 eV above the valence-band top and 1.68 eV below the conduction-band bottom. It takes more than one electron at once (negative U), and there the charge +1 lies 1.54 eV higher by a hydrogen-like estimate and 0 lies 0.06 eV higher. (−1/−2) lies 1.10 eV above the valence-band top and 1.66 eV below the conduction-band bottom.", "Counting from the valence-band top, the study from r²SCAN's energies, in the same gap, has (+4/+2) unsettled at 0.13 eV; (+2/−1) unsettled at 0.88 eV; (−1/−2) at 1.39 eV. That study's energy at a charge of −1 isn't plain r²SCAN's, whose self-interaction tends to spread a carrier. The trapped hole's energy is taken from its orbital, as calculated in the same structure without that carrier.", "At a charge of −2, its 4 nearest S (at first 2.54 Å away) move about 0.1 Å inwards. At a charge of −1, with one unpaired electron and 68% of the atoms' spin on one S, its 4 nearest S (at first 2.54 Å away) move by up to 0.2 Å outwards and 0.2 Å inwards. At a charge of +2, one S atom nearby moves 3.1 Å, into the empty site, and then has 2 S at 2.11 to 2.17 Å. At a charge of +4, one S atom nearby moves 2.1 Å, into the empty site, and then has 2 S at 1.98 to 2.13 Å, while one other S atom moves 2.0 Å towards the site, and 4 atoms have between them formed 3 S–S bonds of 1.98 to 2.13 Å.", "With self-interaction taken out, the study in r²SCAN traps a hole 1.39 eV from the valence-band top, at a charge of −1. Methods can differ by half an eV or more on such a carrier, even on one structure.", "HSE06 often makes so wide a gap too narrow, by a few tenths of an eV or, in the widest, by over 2 eV, so levels may lie further from one edge or both than is given, and one just inside the true gap may be missed."]}, "run_times": {"this_property": ["Our DFT code, r²SCAN single point (8 atoms, 54 k-points): 6 s on 4 vCPUs (AMD EPYC).", "Our DFT code, HSE06 single point with band energies (8 atoms, 54 k-points, bands at 2 k-points): 23 s on 16 vCPUs (AMD EPYC).", "Our DFT code, r²SCAN single point with band energies (8 atoms, 5×5×5 k-mesh, bands at 4 k-points): 6 s on 4 vCPUs (AMD EPYC).", "Our DFT code, r²SCAN DFPT Γ-point phonons, permittivity and Born charges with their ground state (8 atoms, 5×5×5 k-mesh, further k-points of its own for the field's response): 24 s on 16 vCPUs (AMD EPYC).", "pydefect, finite-size charge corrections, 53 runs: 2 to 4 s each on 4 vCPUs, summing to 2.3 min.", "Its runs, timed or not, include those on the perfect crystal, and the semilocal search for the defect's structures."]}}